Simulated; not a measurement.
{"material": "Pd(001) on Nb₂O₅(111) (B-type pentoxide structure)", "family": "metal films on oxides and halides", "design": {"metal": "Pd(001)", "substrate": "Nb2O5(111)"}, "interface": "Pd(001) on Nb₂O₅(111) (B-type pentoxide structure)", "metal_structure": "fcc", "model": "A clean film on a clean face, at 0 K. It is strained to a common cell with at least six of its atoms to a layer, and never to a smaller one or a multiple of that, even where the two lattices match, so it usually meets the face at many different sites. The work of adhesion is the work to part them, or twice the metal's surface energy if that is less. The contact angle follows from it by the Young–Dupré equation.", "method": "r²SCAN+rVV10 with PAW at 450 eV, in the DFT code. The learned potential PET-MAD searched for the face's reconstruction and the film's placing, and DFT relaxed the lowest that it found, with the ceramic's lower half held and the film's outer layers rigid. There is no dipole correction. Each material's crystal and surface energy, and an insulator's band edges, were calculated once beforehand, and aren't among this design's timed runs.", "check_against_measurements": {"summary": "The work of adhesion was compared with published wetting, mostly read at second hand (Harding 1970, Ogino 1973, Li 1992, Gladkikh 2015, and others). Nearly all is of liquid drops, whose works were divided by 0.78, the median ratio of the liquids' measured tensions to the calculated surface energies. On 46 pairs, changes were 0.73 J/m² off, against 0.84 for predicting none, but changes of substrate alone were no better than predicting none, and Fe, Co and Ni on silica came out about 1 J/m² too low. So the least change is supported only for a change of metal. A single contact angle, fitted to all pairs, does better, at 0.60. Pairs that reacted in the laboratory were left out, though some are allowed here, such as Ti on MgO. The angle was not scored, and the height and the barrier are unchecked. Three pairs that were found later, on Y₂O₃ and BaTiO₃, were missed by 0.4 to 0.6 J/m², and leave those figures nearly as they are. Only 16 of the listed crystals were compared, so the rest are unchecked, as are films of Sb, Bi and compounds.", "properties": {"work of adhesion": {"bar": "missed, with an error in a change of 0.73 J/m² where at most 0.45 was allowed, and 73% of signs right where 80% were needed", "least_change_taken_as_resolved": "0.8 J/m²"}}, "failed": {"a work of adhesion's change between two substrates": "an error in a change of 0.68 J/m², against a bar of 0.45 and 0.60 for predicting no change"}}, "warnings": ["A barrier below about 1 eV may be no barrier at all, since r²SCAN's Fermi level stops near its own conduction edge, which lies up to 0.8 eV below HSE06's.", "There is no Hubbard U, and no spin unless the metal is a magnet, so electrons that pass to the oxide's cations are poorly described."], "work_of_adhesion_J_per_m2": 1.13, "work_to_part_J_per_m2": 1.13, "work_to_part_before_sides_relax_J_per_m2": 1.56, "work_to_part_by_PET_MAD_J_per_m2": 0.74, "given_back_as_sides_relax_J_per_m2": {"film": 0.04, "ceramic": 0.39}, "contact_angle_degrees": 117, "metal_surface_energy_J_per_m2": 2.1, "ceramic_surface_energy_mean_of_both_faces_J_per_m2": 0.99, "first_layer_above_highest_ceramic_atom_angstrom": 1.69, "first_layer_to_nearest_ceramic_atom": {"Pd–O": {"least_angstrom": 2.11, "mean_angstrom": 2.47, "film_atoms": 13, "film_atoms_near_the_least": 9, "near_means_within_angstrom": 0.35}, "Pd–Nb": {"least_angstrom": 2.66, "mean_angstrom": 3.2, "film_atoms": 13, "film_atoms_near_the_least": 5, "near_means_within_angstrom": 0.35}}, "in_the_top_angstrom_of_a_cell_of_the_bare_face": "5 O and 2 Nb", "area_angstrom2": 100.8, "film_principal_strains": [0.0599, -0.0342], "angle_as_laid_between_film_shortest_in_plane_bond_and_face_shortest_repeat_degrees": 12.3, "k_mesh": [3, 3, 1], "electron_barrier_with_HSE06_edges_eV": 0.97, "ceramic_HSE06_gap_on_its_mesh_eV": 4.18, "barrier_range_over_the_middle_atoms_eV": 0.33, "barrier_definition": "The bulk's HSE06 conduction edge, lined up on the electrostatic potential at the slab's middle atoms, less the slab's r²SCAN+rVV10 Fermi level. The range is the span of those atoms' line-ups. That span is between single sites of a thin, relaxed slab, and isn't the mean's error. In 173 test designs the innermost atoms alone moved the mean by at most about 0.25 eV.", "bulk_HSE06_and_r2SCAN_edges_seconds_on_16_CPUs": 34, "crystals": ["Nb₂O₅ is indexed in C2/c, with a = 12.775 Å, b = 4.868 Å, c = 5.549 Å, β = 105.1°, as DFT relaxed it. It started from the Crystallography Open Database's entry 1528678, which PET-MAD relaxed first."], "structure_relaxed_by_PET_MAD": {"cell_angstrom": [[6.449, 7.371, 0.0], [-7.221, 7.371, 0.0], [0.0, 0.0, 27.964]], "elements": ["O", "O", "O", "O", "O", "O", "O", "O", "Nb", "Nb", "Nb", "Nb", "O", "O", "O", "O", "Nb", "Nb", "Nb", "Nb", "O", "O", "O", "O", "O", "O", "O", "O", "O", "O", "O", "O", "O", "O", "O", "O", "Nb", "Nb", "Nb", "Nb", "O", "O", "O", "O", "Nb", "Nb", "Nb", "Nb", "O", "O", "O", "O", "O", "O", "O", "O", "O", "O", "O", "O", "O", "O", "O", "O", "Nb", "Nb", "Nb", "Nb", "O", "O", "O", "O", "Nb", "Nb", "Nb", "Nb", "O", "O", "O", "O", "O", "O", "O", "O", "Pd", "Pd", "Pd", "Pd", "Pd", "Pd", "Pd", "Pd", "Pd", "Pd", "Pd", "Pd", "Pd", "Pd", "Pd", "Pd", "Pd", "Pd", "Pd", "Pd", "Pd", "Pd", "Pd", "Pd", "Pd", "Pd", "Pd", "Pd", "Pd", "Pd", "Pd", "Pd", "Pd", "Pd", "Pd", "Pd", "Pd", "Pd", "Pd", "Pd", "Pd", "Pd", "Pd", "Pd", "Pd", "Pd", "Pd", "Pd", "Pd", "Pd", "Pd", "Pd"], "positions_angstrom": [[-4.644, 8.405, 5.5], [2.191, 8.405, 5.5], [-0.003, 7.089, 5.932], [-6.838, 7.089, 5.932], [0.567, 2.934, 6.226], [0.181, 10.305, 6.226], [-2.774, 10.184, 6.386], [-2.388, 2.813, 6.386], [-4.763, 10.003, 6.434], [2.073, 10.003, 6.434], [2.106, 6.618, 6.453], [-4.729, 6.618, 6.453], [2.406, 4.895, 5.97], [-4.43, 4.895, 5.97], [-1.462, 12.39, 7.196], [-1.076, 5.018, 7.196], [-1.288, 10.582, 7.415], [-0.902, 3.211, 7.415], [5.808, 6.946, 7.417], [-1.027, 6.946, 7.417], [3.912, 7.046, 7.075], [-2.923, 7.046, 7.075], [1.11, 6.429, 7.998], [-5.725, 6.429, 7.998], [-4.891, 9.398, 8.12], [1.944, 9.398, 8.12], [-0.643, 8.69, 8.31], [-0.257, 1.318, 8.31], [0.539, 3.811, 9.027], [0.153, 11.182, 9.027], [-2.437, 10.53, 9.089], [-2.051, 3.158, 9.089], [-1.478, 13.545, 9.51], [-1.092, 6.174, 9.51], [2.858, 5.498, 9.834], [-3.977, 5.498, 9.834], [0.945, 5.501, 9.843], [0.559, 12.872, 9.843], [1.108, 1.869, 9.9], [0.722, 9.241, 9.9], [-5.772, 7.511, 10.266], [1.063, 7.511, 10.266], [-2.896, 8.11, 10.394], [3.94, 8.11, 10.394], [4.294, 6.368, 10.748], [-2.539, 6.379, 10.745], [-2.746, 10.113, 10.79], [-2.375, 2.737, 10.787], [-4.671, 10.093, 10.825], [2.158, 10.085, 10.833], [-0.751, 9.483, 11.133], [-0.383, 2.121, 11.129], [0.554, 5.031, 11.568], [0.207, 12.449, 11.604], [-2.354, 11.794, 11.671], [-2.011, 4.427, 11.681], [5.595, 6.912, 12.342], [-1.217, 6.945, 12.325], [3.021, 6.189, 12.439], [-3.833, 6.361, 12.425], [-2.813, 9.238, 12.89], [4.001, 9.192, 12.96], [-5.744, 8.656, 13.109], [1.117, 8.625, 13.308], [-0.83, 8.601, 13.25], [-0.48, 1.238, 13.219], [-0.953, 12.355, 13.23], [-0.598, 4.974, 13.217], [-0.706, 10.596, 13.624], [-0.353, 3.229, 13.701], [-4.62, 11.056, 14.372], [2.238, 11.138, 13.944], [-4.279, 9.224, 14.044], [2.572, 9.331, 14.19], [2.809, 5.712, 14.141], [-4.003, 5.721, 14.082], [0.826, 5.76, 14.17], [0.436, 13.096, 14.339], [-2.48, 12.675, 14.42], [-2.106, 5.384, 14.376], [-1.127, 8.137, 14.96], [5.863, 8.098, 14.923], [-3.958, 7.54, 14.974], [2.96, 7.46, 14.98], [3.604, 22.45, 16.704], [-1.006, 18.408, 16.678], [-3.578, 17.782, 16.616], [0.896, 21.808, 16.7], [-1.689, 21.219, 16.648], [-4.265, 20.575, 16.797], [-6.853, 19.963, 16.557], [0.331, 24.58, 16.63], [-2.273, 24.176, 16.64], [-4.865, 23.622, 16.704], [-0.204, 15.652, 16.693], [-3.023, 26.901, 16.549], [1.587, 18.989, 16.628], [-1.251, 13.839, 18.57], [0.682, 17.275, 18.618], [-1.92, 16.708, 18.622], [2.605, 20.655, 18.583], [0.003, 20.107, 18.586], [-2.59, 19.526, 18.609], [-5.219, 18.926, 18.608], [1.928, 23.497, 18.612], [-0.685, 22.933, 18.599], [-3.276, 22.392, 18.607], [-5.895, 21.795, 18.582], [-1.365, 25.801, 18.568], [-3.935, 25.241, 18.58], [3.561, 22.37, 20.518], [-0.964, 18.401, 20.518], [-3.563, 17.834, 20.518], [0.962, 21.803, 20.518], [-1.638, 21.236, 20.518], [-4.237, 20.669, 20.518], [-6.836, 20.102, 20.518], [0.287, 24.638, 20.518], [-2.312, 24.071, 20.518], [-4.911, 23.504, 20.518], [-0.289, 15.566, 20.518], [-2.986, 26.906, 20.518], [1.636, 18.968, 20.518], [-1.252, 13.864, 22.464], [0.673, 17.267, 22.464], [-1.926, 16.7, 22.464], [2.598, 20.669, 22.464], [-0.001, 20.102, 22.464], [-2.6, 19.535, 22.464], [-5.2, 18.968, 22.464], [1.924, 23.504, 22.464], [-0.675, 22.937, 22.464], [-3.275, 22.37, 22.464], [-5.874, 21.803, 22.464], [-1.35, 25.772, 22.464], [-3.949, 25.205, 22.464]]}, "structure_relaxed_by_DFT": {"cell_angstrom": [[6.449, 7.371, 0.0], [-7.221, 7.371, 0.0], [0.0, 0.0, 27.964]], "elements": ["O", "O", "O", "O", "O", "O", "O", "O", "Nb", "Nb", "Nb", "Nb", "O", "O", "O", "O", "Nb", "Nb", "Nb", "Nb", "O", "O", "O", "O", "O", "O", "O", "O", "O", "O", "O", "O", "O", "O", "O", "O", "Nb", "Nb", "Nb", "Nb", "O", "O", "O", "O", "Nb", "Nb", "Nb", "Nb", "O", "O", "O", "O", "O", "O", "O", "O", "O", "O", "O", "O", "O", "O", "O", "O", "Nb", "Nb", "Nb", "Nb", "O", "O", "O", "O", "Nb", "Nb", "Nb", "Nb", "O", "O", "O", "O", "O", "O", "O", "O", "Pd", "Pd", "Pd", "Pd", "Pd", "Pd", "Pd", "Pd", "Pd", "Pd", "Pd", "Pd", "Pd", "Pd", "Pd", "Pd", "Pd", "Pd", "Pd", "Pd", "Pd", "Pd", "Pd", "Pd", "Pd", "Pd", "Pd", "Pd", "Pd", "Pd", "Pd", "Pd", "Pd", "Pd", "Pd", "Pd", "Pd", "Pd", "Pd", "Pd", "Pd", "Pd", "Pd", "Pd", "Pd", "Pd", "Pd", "Pd", "Pd", "Pd", "Pd", "Pd"], "positions_angstrom": [[-4.644, 8.405, 5.5], [2.191, 8.405, 5.5], [-0.003, 7.089, 5.932], [-6.838, 7.089, 5.932], [0.567, 2.934, 6.226], [0.181, 10.305, 6.226], [-2.774, 10.184, 6.386], [-2.388, 2.813, 6.386], [-4.763, 10.003, 6.434], [2.073, 10.003, 6.434], [2.106, 6.618, 6.453], [-4.729, 6.618, 6.453], [2.406, 4.895, 5.97], [-4.43, 4.895, 5.97], [-1.462, 12.39, 7.196], [-1.076, 5.018, 7.196], [-1.288, 10.582, 7.415], [-0.902, 3.211, 7.415], [5.808, 6.946, 7.417], [-1.027, 6.946, 7.417], [3.912, 7.046, 7.075], [-2.923, 7.046, 7.075], [1.11, 6.429, 7.998], [-5.725, 6.429, 7.998], [-4.891, 9.398, 8.12], [1.944, 9.398, 8.12], [-0.643, 8.69, 8.31], [-0.257, 1.318, 8.31], [0.539, 3.811, 9.027], [0.153, 11.182, 9.027], [-2.437, 10.53, 9.089], [-2.051, 3.158, 9.089], [-1.478, 13.545, 9.51], [-1.092, 6.174, 9.51], [2.858, 5.498, 9.834], [-3.977, 5.498, 9.834], [0.945, 5.501, 9.843], [0.559, 12.872, 9.843], [1.108, 1.869, 9.9], [0.722, 9.241, 9.9], [-5.772, 7.511, 10.266], [1.063, 7.511, 10.266], [-2.896, 8.11, 10.394], [3.94, 8.11, 10.394], [4.29, 6.373, 10.76], [-2.544, 6.386, 10.766], [-2.751, 10.12, 10.802], [-2.382, 2.744, 10.802], [-4.678, 10.106, 10.822], [2.149, 10.094, 10.826], [-0.748, 9.493, 11.11], [-0.383, 2.133, 11.101], [0.565, 5.028, 11.562], [0.204, 12.46, 11.591], [-2.356, 11.798, 11.647], [-2.002, 4.43, 11.658], [5.59, 6.911, 12.316], [-1.204, 6.94, 12.291], [3.018, 6.204, 12.395], [-3.814, 6.391, 12.413], [-2.802, 9.264, 12.839], [4.014, 9.24, 12.919], [-5.771, 8.684, 13.043], [1.112, 8.639, 13.309], [-0.811, 8.608, 13.229], [-0.499, 1.25, 13.198], [-0.959, 12.369, 13.242], [-0.593, 4.99, 13.22], [-0.705, 10.606, 13.597], [-0.34, 3.244, 13.696], [-4.645, 11.089, 14.324], [2.206, 11.178, 13.834], [-4.301, 9.264, 13.972], [2.57, 9.391, 14.192], [2.799, 5.737, 14.114], [-4.012, 5.739, 14.084], [0.817, 5.818, 14.139], [0.424, 13.135, 14.297], [-2.49, 12.679, 14.385], [-2.103, 5.396, 14.333], [-1.163, 8.139, 14.912], [5.859, 8.074, 14.883], [-3.981, 7.589, 14.89], [2.984, 7.492, 14.898], [3.584, 22.448, 16.662], [-0.987, 18.378, 16.621], [-3.569, 17.768, 16.529], [0.906, 21.799, 16.647], [-1.654, 21.166, 16.589], [-4.226, 20.535, 16.728], [-6.817, 19.942, 16.516], [0.331, 24.565, 16.567], [-2.28, 24.14, 16.617], [-4.903, 23.631, 16.604], [-0.234, 15.607, 16.657], [-2.987, 26.858, 16.523], [1.605, 18.984, 16.575], [-1.239, 13.813, 18.496], [0.685, 17.263, 18.55], [-1.915, 16.691, 18.557], [2.613, 20.637, 18.515], [0.003, 20.09, 18.527], [-2.581, 19.477, 18.545], [-5.204, 18.906, 18.541], [1.928, 23.489, 18.546], [-0.682, 22.901, 18.526], [-3.277, 22.367, 18.519], [-5.884, 21.784, 18.503], [-1.348, 25.783, 18.514], [-3.936, 25.22, 18.522], [3.566, 22.351, 20.42], [-0.958, 18.382, 20.42], [-3.557, 17.815, 20.42], [0.967, 21.784, 20.42], [-1.632, 21.217, 20.42], [-4.232, 20.65, 20.42], [-6.831, 20.083, 20.42], [0.293, 24.619, 20.42], [-2.306, 24.052, 20.42], [-4.906, 23.485, 20.42], [-0.284, 15.547, 20.42], [-2.981, 26.888, 20.42], [1.641, 18.949, 20.42], [-1.246, 13.846, 22.366], [0.679, 17.248, 22.366], [-1.92, 16.681, 22.366], [2.604, 20.65, 22.366], [0.004, 20.083, 22.366], [-2.595, 19.516, 22.366], [-5.194, 18.949, 22.366], [1.93, 23.485, 22.366], [-0.67, 22.918, 22.366], [-3.269, 22.351, 22.366], [-5.868, 21.784, 22.366], [-1.344, 25.753, 22.366], [-3.943, 25.186, 22.366]]}, "run_times": ["search of a film's placings with PET-MAD (136 atoms): 197 s on 16 vCPUs (AMD EPYC).", "r²SCAN+rVV10 relaxation of a slab, 5 runs (52 to 136 atoms): 33 to 372 s each on 16 vCPUs (AMD EPYC, Intel Xeon).", "r²SCAN+rVV10 levels of a slab (136 atoms): 184 s on 16 vCPUs (Intel Xeon)."]}